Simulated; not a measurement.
{"fragment": "SiCl2F", "formula": "SiCl2F", "face": "ZrSi₂(021)", "about": "Part of a network of reactions for the thermal atomic layer deposition of ZrSi2 on itself. The slab was cut from the crystal at rev-vdW-DF2's lattice (a = 3.698, b = 14.789, c = 3.674 Å), and is 8.9 Å thick, with its lowest 56% of atoms held and Si outermost. In rev-vdW-DF2 it had the lowest surface energy, by only 2.8%, of 36 endings of 9 low-index faces that aren't polar, each in its smallest cell, at chemical potentials midway between those of the film's equilibria with its two neighbouring solids. In rev-vdW-DF2's tests of this slab with Cl, CO and an adatom, a finer k-mesh than the energies' moved an energy of adsorption by up to 0.02 eV (1.3%), a wider cell (where the site was the same) by 0.03 eV (2.3%), and more held layers by 0.10 eV (7.1%), where the percentages are of those energies' mean size. By rev-vdW-DF2's static energies this ending would take up more Si even at the film's Si-poor limit, so a lone fragment here binds to a face that would probably be partly covered.", "method": "Plane-wave PAW DFT. rev-vdW-DF2 made the structures and vibrations, from starts that learned potentials proposed, and r²SCAN+rVV10, optB88-vdW and RPBE are single points on those structures. optB88-vdW is close kin to rev-vdW-DF2, so their agreement shows little, and RPBE has no dispersion, so it binds large fragments too weakly. A star marks what is adsorbed. Each fragment is alone in its cell on a clean face, where a film that grows is crowded and rough. Energies are electronic, with no zero-point energy unless they say so. The slab is Zr18Si36, with its lowest 30 atoms held, in a cell of 0.92 nm² by 25 Å, with a dipole correction. Its k-mesh is 2×2 shifted for structures and 3×3 for energies, which are extrapolated from a Gaussian smearing of 0.2 eV. Each energy had a search for lower electronic states. rev-vdW-DF2's also tested for a magnet, and the other methods have spin only where it found one. Free molecules and solids were relaxed in rev-vdW-DF2 too, in cells and meshes of their own, and each method has one cutoff for them and the slab. Atoms count as bonded within 1.22 times the sum of their covalent radii plus 0.1 Å, and hollows of different stacking aren't told apart. Wavenumbers are with the slab held still, so by the reduced mass the stretch of a bond to one of its atoms is too low, by up to about half where that atom is much the lighter.", "search": "The learned potential PET-MAD relaxed 112 starts, which were made by docking it at random sites. It then tried 64 changes to the lowest. Another learned potential relaxed 144 more starts. DFT relaxed 3 of the proposed structures.", "known_errors": ["Against 9 binding energies of H, O and small molecules on Ru, Rh and Ir, derived from measurements, the mean absolute error was 0.33 eV (29% of the mean size) in rev-vdW-DF2, 0.49 (43%) in r²SCAN+rVV10, 0.33 (29%) in optB88-vdW and 0.29 (25%) in RPBE. In rev-vdW-DF2, all of them were too strong. RPBE's error is mostly that of NH₃ and two alkanes, which it binds too weakly or not at all. In rev-vdW-DF2, 7 differences between them of over 0.2 eV (0.61 on average) were 25% off, and 100% had the right sign. So rev-vdW-DF2 missed our pass mark (0.2 eV and 25%, with differences under 50% off and 85% right in sign). Trends between faces are barely tested. No measured case had a halogen, a precursor or a large ligand, or was on Mo or a compound.", "A random 75 early fragments were searched again, about three times as hard and from another seed. In rev-vdW-DF2 that found a state over 0.1 eV lower (3% of a mean formation energy) in 6 of them, by at most 0.8 eV. The larger ones among them had had about 50 to 65 starts on PET-MAD, where later ones have 112."], "first_starts_that_became_something_else_on_PET-MAD": {"SiClF* + Cl*": 17, "SiCl2* + F*": 3, "SiCl* + Cl* + F*": 1}, "formation_energy_eV": {"reaction": "HF(g) + SiH4(g) + 2 HCl(g) → SiCl2F* + 3.5 H2(g)", "rev-vdW-DF2": -3.9, "r²SCAN+rVV10": -4.13, "optB88-vdW": -4.03, "RPBE": -2.84, "range": "1.29 eV, 35% of their mean size (0.23 eV without RPBE)", "signs": "agree"}, "in_rev-vdW-DF2": {"bonded": "Si to 1 Si; Cl to 1 Zr", "bonds_to_the_slab_Å": {"Si2–Si(s)": [2.31], "Cl4–Zr(s)": [2.98]}, "own_bonds_Å": {"F1–Si2": 1.6, "Si2–Cl3": 2.06, "Si2–Cl4": 2.11}, "bader_charge_e": -0.5, "bader_charges_e": {"F1": -0.86, "Si2": 1.84, "Cl3": -0.73, "Cl4": -0.75}, "work_function_eV": {"clean": 4.95, "with_it": 5.06}, "d_band_centre_of_the_bonded_atoms_when_clean_eV": 1.3, "largest_move_of_a_slab_atom_Å": 0.25, "wavenumbers_cm-1": "30 46 58 91 109 149 171 235 316 464 539 847", "poses_and_their_eV_above_it_on_the_structures_mesh": [["Si to 1 Si; Cl to 1 Zr", 0.0], ["F to 1 Zr; Si to 1 Si and 1 Zr", 0.01]], "structure_Å": "F1 0.00 0.00 2.41; Si2 -1.12 -0.88 1.67; Cl3 -1.29 -2.62 2.76; Cl4 -2.91 0.21 1.94; Si(s) -0.84 -1.14 -0.60; Zr(s) -3.19 0.43 -1.01"}, "run_times": ["a search for a fragment's poses with the learned potential PET-MAD (58 atoms): 259 s on 16 vCPUs (AMD EPYC).", "relaxations with a learned potential, and not DFT (58 atoms): 22 s on one shared H100.", "rev-vdW-DF2 relaxation of a slab, 4 runs (54 to 58 atoms): 18 to 66 s each on 16 vCPUs (AMD EPYC).", "rev-vdW-DF2 single point on a slab, with a search for lower electronic states, 4 runs (54 to 58 atoms): 11 to 209 s each on 16 vCPUs (AMD EPYC, Intel Xeon).", "r²SCAN+rVV10 single point on a slab, with a search for lower electronic states, 2 runs (54 to 58 atoms): 46 to 105 s each on 16 vCPUs (AMD EPYC, Intel Xeon).", "optB88-vdW single point on a slab, with a search for lower electronic states, 2 runs (54 to 58 atoms): 44 to 50 s each on 16 vCPUs (Intel Xeon).", "RPBE single point on a slab, with a search for lower electronic states, 2 runs (54 to 58 atoms): 16 to 17 s each on 16 vCPUs (AMD EPYC, Intel Xeon).", "rev-vdW-DF2 force constants of an adsorbate by finite differences in the DFT code (58 atoms): 315 s on 16 vCPUs (Intel Xeon)."]}